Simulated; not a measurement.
{"formula": "RbMnGaF6", "space_group": "P312", "property": "magnetic ordering temperature, exchange couplings and magnons", "method": {"name": "r²SCAN+U (U = 1.7 eV on Mn) fit to collinear orders' energies, with a classical Monte Carlo", "program": "The DFT code and UppASD 6.0.2", "known_error": "On oxides and fluorides with a U it was mostly too low, and came within a quarter of the measured ordering temperature for 7 of 9 in our first test but only 1 of 11 in a second, where it gave 0.1 to 2 times the measured one, and it was far too high for a ferromagnetic iodide."}, "notes": ["These values belong to the calculated collinear order, which may well not be the real one, and another order would have others.", "The couplings are from the energies of collinear orders, with the relaxed crystal held. 16 runs were made, in cells of up to 36 atoms. The k-meshes have 16 to 48 points.", "The remaining notes are on the crystal's structure and ground state.", "In our tests on five chlorides and bromides, the gap in r²SCAN with a U was up to 1.5 eV too narrow. We have tested no fluoride, whose gap may be several eV too narrow.", "r²SCAN+U can choose the wrong magnetic order, or give one to a crystal that really has none."], "caution": "The crystal's structure or ground state is in some doubt; see the notes after the results.", "values": {"curie_temperature_K": null}, "structure": {"cell": {"a": 5.431, "c": 5.972}, "sites": [["Rb", "1a", 0, 0, 0], ["Mn", "1d", "1/3", "2/3", 0.5], ["Ga", "1f", "2/3", "1/3", 0.5], ["F", "6l", 0.3956, 0.0305, 0.6807]], "relaxed_in": "r²SCAN+U (U = 1.7 eV on Mn)", "starting_structure": "a calculated one from the Alexandria database"}, "ground_state": {"method": "r²SCAN+U", "program": "dft", "energy_above_hull_meV_per_atom": 11, "magnetic_order": "ferromagnetic", "kind_of_order_is_decided_in_this_method": false}, "notes_on_the_results": {"notes": ["They are fitted to E = −Σ J e·e over pairs of unit vectors, so a positive J favours parallel spins. There are 5 couplings, out to 9.4 Å, which take in those of longer bonds. The fit misses the energies by 0.00 meV per spin, where those energies span 0.01 meV per spin. The spins are Mn 5.0 μB, by the orders' net moments.", "No coupling reaches 0.01 meV, so its spins are as good as free, and there are no values.", "The remaining notes are on the crystal's structure and ground state.", "The magnetic order is undecided, since the lowest states are too close to rank with confidence.", "The gap depends on the order: in r²SCAN+U and on the same k-points, another state, with opposed spins and no net moment, has a gap that is 0.14 eV wider."]}, "run_times": {"this_property": ["r²SCAN+U single point, 6 runs (18 atoms, spin-polarised): from 24 s to 42 s (both of those: 36 k-points) on 4 vCPUs (Intel Xeon), summing to 3.3 min.", "r²SCAN+U single point, 10 runs (36 atoms, spin-polarised): from 13 s (18 k-points) to 24 s (16 k-points) on 16 vCPUs, summing to 3.4 min.", "Together these used 67 vCPU-minutes."]}}